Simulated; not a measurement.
{"formula": "BaCoS2", "space_group": "P-1", "property": "surface energy and band edges", "of": {"face": "(1 0 2)", "termination": "half a plane of S, with BaCoS at 1.61 Å beneath it as cut"}, "method": {"name": "r²SCAN on a slab", "program": "dft"}, "notes": ["The cut leaves half of one plane on each side, and a face that ends in a whole plane can have very different values.", "The cut breaks 10.4 Ba–S (3.21 to 3.38 Å) and 7.0 Co–S (2.38 to 2.50 Å) bonds per nm², for the two new faces together.", "The slab is bare and stoichiometric. A learned potential (PET-OMat) chose its cut and starting positions, from which r²SCAN relaxed it, with its middle held.", "The remaining notes are on the crystal's structure and ground state.", "r²SCAN's large moments can open a gap in a chalcogenide or pnictide of Fe, Co or Ni that is really a metal, as FeSe is, though a real gap may also be over twice as wide.", "r²SCAN can choose the wrong magnetic order, or give one to a crystal that really has none."], "caution": "Some of these results are doubtful; see the notes after them.", "structure": {"cell": {"a": 4.377, "b": 8.952, "c": 9.434, "alpha": 90.14, "beta": 90.11, "gamma": 90.05}, "sites": [["Ba", "2i", 0.2487, 0.2008, 0.3778], ["Ba", "2i", 0.251, 0.1933, 0.8728], ["Co", "2i", 0.2525, 0.5902, 0.368], ["Co", "2i", 0.2529, 0.5902, 0.8808], ["S", "2i", 0.2483, 0.8451, 0.8723], ["S", "2i", 0.2494, 0.8458, 0.377], ["S", "2i", 0.2495, 0.5158, 0.6251], ["S", "2i", 0.2495, 0.5193, 0.1245]], "relaxed_in": "r²SCAN", "starting_structure": "a measured one from the Crystallography Open Database", "slab": {"atoms": 192, "thickness_A": 19.3, "surface_cell": {"a": 8.95, "b": 25.71, "gamma": 90.1}}}, "values": {"surface_energy_J_per_m2": null, "ionisation_energy_eV": null, "electron_affinity_eV": null}, "ground_state": {"method": "r²SCAN", "program": "dft", "energy_above_hull_meV_per_atom": 53, "magnetic_order": "antiferromagnetic"}, "notes_on_the_results": {"notes": ["More than 3.5 Å below the face, neighbouring atoms move 0.6 Å against each other as the slab relaxes, so it may no longer be a piece of this crystal. So its figures are unreliable, and none is given as a value.", "The remaining notes are on the crystal's structure and ground state.", "The crystal's structure is within 0.1 Å of space group P2_1/m.", "The crystal's relaxation began in space group Cmme with 8 atoms in the primitive cell, and didn't keep that symmetry."], "on_the_method": {"known_error": "None applies, since it gives no value."}}, "run_times": {"this_property": ["The learned potential PET-OMat, first guess at the structure, which DFT may not use (32 atoms): 13 s on 4 vCPUs (AMD EPYC).", "The learned potential PET-OMat, screening and relaxations of candidate slabs, 5 runs: from 10 s (at most 96 atoms) to 4.3 min (at most 96 atoms, 12 faces) on 16 vCPUs, summing to 13 min.", "r²SCAN relaxation in a fixed cell, 7 runs (spin-polarised, cell with vacuum): from 2.2 min (64 atoms, 9 k-points, 5 steps) to 4.8 min (64 atoms, 9 k-points, 15 steps) on 16 vCPUs (AMD EPYC), summing to 27 min.", "r²SCAN relaxation in a fixed cell (192 atoms, 3 k-points, spin-polarised, cell with vacuum, 9 steps): 10 min on 32 vCPUs (AMD EPYC).", "r²SCAN single point, 13 runs (spin-polarised): from 42 s (64 atoms, 4 k-points, cell with vacuum) to 7.7 min (128 atoms, 8 k-points, cell with vacuum) on 16 vCPUs (AMD EPYC), summing to 35 min.", "r²SCAN single point (192 atoms, 8 k-points, spin-polarised, cell with vacuum): 17 min on 32 vCPUs (AMD EPYC).", "r²SCAN single point with band energies, 5 runs (spin-polarised): from 18 s (32 atoms, 12 k-points, bands at 1 k-point) to 9.0 min (96 atoms, 16 k-points, bands at 20 k-points, cell with vacuum) on 16 vCPUs (AMD EPYC), summing to 24 min.", "r²SCAN single point with band energies (192 atoms, 8 k-points, bands at 11 k-points, spin-polarised, cell with vacuum): 37 min on 32 vCPUs (AMD EPYC).", "HSE06 single point with band energies (32 atoms, 12 k-points, bands at 3 k-points, spin-polarised): 2.8 min on 32 vCPUs (AMD EPYC).", "HSE06 single point, with its SCF unconverged, 3 runs (64 atoms, 4 k-points, spin-polarised, cell with vacuum): 12 to 15 min each on 32 vCPUs (AMD EPYC), summing to 39 min.", "HSE06 single point, unfinished, 3 runs (64 atoms, 4 k-points, spin-polarised, cell with vacuum): 5.0 h each on 32 vCPUs (AMD EPYC), summing to 15 h.", "Together these used 563 vCPU-hours.", "These runs were for 4 cuts of its faces together."]}}